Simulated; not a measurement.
{"formula": "LaMgPdGe2", "space_group": "I-4m2", "property": "electron–phonon coupling and superconductivity", "method": {"name": "Harmonic phonons and their coupling to the electrons by linear response in r²SCAN, without spin–orbit coupling, and then the isotropic Eliashberg equations, with an assumed μ* of 0.13, the conventional value (arXiv:cond-mat/9604124), which we take at the phonons' root mean square energy", "program": "dft", "known_error": "In our tests on 39 superconductors it gave 0.3 to 5.5 times the measured transition temperature, and typically 1.3 times, on 20 its λ was typically 1.5 times the value inferred from experiment, and a few metals that hardly superconduct, or don't, got transitions of up to 12 K."}, "notes": ["The mesh of phonons stands for a supercell 12 Å wide. The electrons' smearing of 0.4 eV, with which the phonons were calculated, can hide a weak charge-density wave. For the sums over the Fermi surface, the phonons and their coupling were interpolated onto a much denser mesh.", "A transition temperature of zero means that none was found down to 0.1 K."], "values": {"electron_phonon_coupling_lambda": 0.27, "lambda_by_the_element_that_moves": {"La": 0.07, "Mg": 0.03, "Pd": 0.07, "Ge": 0.1}, "three_lowest_branches_share_of_lambda_percent": 30, "most_strongly_coupled_share_of_the_zone_that_gives_half_of_lambda_percent": 36, "superconducting_temperature_K": 0.0, "superconducting_temperature_at_other_mu_star_K": {"0.10": 0, "0.16": 0}, "superconducting_temperature_anisotropic_K": 0.0, "sommerfeld_coefficient_with_phonon_enhancement_mJ_per_K2_per_mol_of_formula_units": 4.0, "states_of_both_spins_at_fermi_level_per_eV_per_atom": 0.27, "plasma_energy_eV": 3.9, "root_mean_square_fermi_speed_1e6_m_per_s": 0.66, "coupling_weighted_logarithmic_mean_phonon_energy_meV": 14, "coupling_weighted_root_mean_square_phonon_energy_meV": 17, "lambda_times_mean_square_phonon_energy_meV2": 76, "phonon_energy_below_which_half_of_lambda_lies_meV": 14, "highest_phonon_energy_meV": 37}, "structure": {"cell": {"a": 4.265, "c": 11.148}, "sites": [["La", "2a", 0, 0, 0], ["Mg", "2c", 0, 0.5, 0.25], ["Pd", "2d", 0, 0.5, 0.75], ["Ge", "4e", 0, 0, 0.3882]], "relaxed_in": "r²SCAN", "starting_structure": "a calculated one from the Open Quantum Materials Database"}, "ground_state": {"method": "r²SCAN", "program": "dft", "energy_above_hull_meV_per_atom": 0, "magnetic_order": "none"}, "notes_on_the_results": {"notes": ["With an eighth of the points on the mesh for the Fermi surface, λ comes out within 1%. The full mesh's density of states is within 3% of the converged one. The phonons' own mesh wasn't refined. At q = (0.5, 0, 0.5) in the reciprocal axes of the cell that is given, where a distortion would double the primitive cell, the phonons are merely interpolated, so an instability there could be missed."]}, "run_times": {"this_property": ["r²SCAN single point, 2 runs (5 atoms): 4 s (100 k-points) and 9 s (864 k-points) on 4 vCPUs (AMD EPYC).", "r²SCAN relaxation (5 atoms, 400 k-points, 3 steps): 8 s on 4 vCPUs (AMD EPYC).", "r²SCAN DFPT electron–phonon coupling with its ground state, Boltzmann resistivity and Eliashberg equations (5 atoms, 432 k-points, 16-point q-mesh, 8,192-point fine k- and q-mesh): 69 min on 16 vCPUs (Intel Xeon).", "Together these used 19 vCPU-hours."]}}